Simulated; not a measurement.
{"formula": "VO", "space_group": "Pmmn", "property": "relaxed structure and ground state", "method": {"name": "PBE0", "program": "dft", "in_general": "The crystal is relaxed with density functional theory in a plane-wave PAW code, using PBE0, a hybrid functional with a quarter of exact exchange, with spin. DFT starts from a learned potential's guess (PET-MAD or PET-OMat) where that lies near the starting structure, and from the starting structure too where the guess goes far. A few collinear magnetic orders are tried wherever a moment survives, and the relaxation keeps the starting symmetry unless such an order lowers it. All this is at 0 K, for perfectly ordered crystals, without zero-point energy, spin–orbit coupling, a Hubbard U or long-range dispersion forces. Here r²SCAN relaxes each crystal first and searches its magnetic orders. PBE0 then relaxes it again on a coarser k-mesh, and its energy is corrected to the usual mesh by the change that r²SCAN shows between the two. In HSE06, where we tested it, that leaves an error of about 2 meV per atom in an insulator, and up to 20 in a metal. Where both functionals give a crystal no moments and a gap of over 0.15 eV, and r²SCAN shows that the coarser mesh displaces its structure, that is corrected in the same way.", "caveats": ["Real VO has many of both its V and its O sites empty. This is the ideal structure, with none empty."]}, "structure": {"origin_choice": 2, "cell": {"a": 3.138, "b": 4.276, "c": 2.941}, "sites": [["V", "2a", 0.25, 0.25, 0.2129], ["O", "2b", 0.25, 0.75, 0.2827]], "relaxed_in": "PBE0", "starting_structure": "a calculated one from the Materials Project", "before_relaxation": {"space_group": "Fm-3m", "cell": {"a": 4.419}, "sites": [["V", "4a", 0, 0, 0], ["O", "4b", 0.5, 0.5, 0.5]]}}, "values": {"volume_Å3_per_atom": 9.87, "density_g_per_cm3": 5.63, "formation_energy_eV_per_atom": -2.512, "band_gap_eV": 3.99, "least_direct_gap_eV": 4.36, "magnetic_order": "antiferromagnetic", "net_spin_moment_μB_per_formula_unit": 0.0, "largest_atomic_spin_moment_μB": 2.16}, "notes_on_the_results": {"notes": ["Relaxed VO: space group Pmmn, 4 atoms in the primitive cell, 9.87 Å³ per atom, 5.63 g/cm³", "The crystal began in space group Fm-3m with 2 atoms in the primitive cell, and lost some of that symmetry.", "Neighbours: V has 6 O (2 at 2.14, 2 at 2.15 and 2 at 2.16 Å) [VO₆ octahedron, angles 86 to 94°]. O has 6 V (2 at 2.14, 2 at 2.15 and 2 at 2.16 Å). The shortest V–V distance is 2.93 Å.", "Formation energy: −2.512 eV per atom, from bcc V (space group Im-3m, ferromagnetic in the lowest state that our search found in PBE0, unlike the real metal) and O₂ molecules.", "Magnetism: antiferromagnetic, with no net moment. Spins are opposed in all of the V–V pairs at 2.94 Å and in none at 3.14 Å. The spins form (001) layers 1.2 to 1.7 Å apart, two up and two down. The pairs that O bridges at over 140° are V–O–V at 4.28 Å (169°), all parallel; and V–O–V at 4.30 Å (180°), all opposed. The moments within atomic spheres, whose radii are about 0.4 of each atom's shortest bond and so grow with it, are V ±2.16 μB. r²SCAN searched the magnetic orders from nine collinear starts, and its best with opposed spins was then relaxed in PBE0, as were parallel spins. In PBE0 it lies 354 meV per V below them. In r²SCAN itself, the best order with opposed spins lies 455 meV per V below parallel spins.", "r²SCAN had relaxed the crystal to 9.72 Å³ per atom.", "Band gap (PBE0): 3.99 eV, indirect. The least direct gap is 4.36 eV. That is in the zone of the magnetic cell, which is twice as large as the crystal's primitive cell and folds its bands. On this structure r²SCAN's gap is 1.52 eV, and its least direct gap is 1.88 eV."]}, "run_times": {"this_calculation": ["The learned potential PET-OMat, first guess at the structure, which DFT may not use (2 atoms): 6 s on 4 vCPUs (AMD EPYC).", "r²SCAN single point, 19 runs: from 1 s (2 atoms, 10×10×10 k-mesh, light settings) to 36 s (8 atoms, 432 k-points, spin-polarised) on 4 vCPUs (Intel Xeon), summing to 2.5 min.", "r²SCAN relaxation, 8 runs (spin-polarised): from 3 s (4 atoms, 196 k-points, 2 steps) to 44 s (2 atoms, 21×21×21 k-mesh, 5 steps) on 4 vCPUs (Intel Xeon), summing to 2.1 min.", "r²SCAN relaxation, 3 runs (8 atoms, spin-polarised): from 9 s (432 k-points, 3 steps) to 21 s (120 k-points, 7 steps) on 16 vCPUs (AMD EPYC), summing to 41 s.", "PBE0 single point, 4 runs (spin-polarised): from 5 s (2 atoms, 432 k-points) to 75 s (8 atoms, 108 k-points) on 16 vCPUs (Intel Xeon), summing to 2.2 min.", "PBEsol+U single point, 2 runs (spin-polarised): 1 s (2 atoms, 5×5×5 k-mesh) and 5 s (8 atoms, 32 k-points) on 4 vCPUs (Intel Xeon).", "PBE0 relaxation, 2 runs (spin-polarised): 28 s (2 atoms, 432 k-points, 4 steps) and 5.5 min (8 atoms, 108 k-points, 5 steps) on 16 vCPUs (Intel Xeon).", "r²SCAN single point with band energies (8 atoms, 490 k-points, bands at 151 k-points, spin-polarised): 10 s on 16 vCPUs (Intel Xeon).", "r²SCAN single point with band energies, 2 runs (8 atoms, 490 k-points, spin-polarised): 20 s (bands at 7 k-points) and 28 s (bands at 49 k-points) on 4 vCPUs (Intel Xeon).", "PBE0 single point with band energies (8 atoms, 108 k-points, bands at 6 k-points, spin-polarised): 52 s on 16 vCPUs (Intel Xeon).", "Together these used 3.0 vCPU-hours."]}}